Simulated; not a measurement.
{"material": "amorphous SiO₂/largely crystalline HfO₂ with an oxide layer of 75% Zr and 25% Hg", "family": "dipole layers between amorphous silica and largely crystalline hafnia", "design": {"dopant": "Zr", "codopant": "Hg", "share": 25}, "added_cations_1e14_per_cm2": {"Hg": 1.81, "Zr": 5.44}, "method": "Learned potentials made this structure. NEP89 quenched the two films, and PET-MAD relaxed them, and then, with every mass set to 25 u, melted the middle of the stack at 5000 K, held it at 3200 K for 4.5 ps, cooled it to 1400 K in 9 ps and then to 100 K, and relaxed it. r²SCAN at 500 eV (PAW, Γ point, dipole correction) then relaxed it for up to 12 steps, towards 0.12 eV/Å. Atoms tagged 0 stayed where the potentials put them, and those tagged 2 moved as one body. The undoped stacks' and crystalline oxides' values were calculated beforehand in the DFT code, with the same PAW files. A threshold shift is the vacuum step of a blank, which is the same stack with a layer of HfO₂, less this stack's.", "check_against_measurements": "This method missed its check: for six elements, differences between mean shifts were 0.32 V off, where 0.25 was allowed and predicting no change gives 0.44. That supports a large change's direction, and not its size. The other quantities are unchecked. No measured shift was compared for Hg. No measured shift was compared for Zr.", "limits": "There is no silicon channel, gate metal or fixed charge, and the layer was put at the interface by hand. The potentials have no explicit long-range electrostatics. PET-MAD's energies favour large dipoles more than r²SCAN's do, so it probably exaggerates differences between layers. The slab's free faces can set its gap. The melt's height is fixed by an assumed volume for each oxide, which the added thickness mostly repeats.", "note": "This is one small glass. Its step scatters from glass to glass by 0.6 to 1.2 V, depending on the layer, so only the mean of many is a prediction. A state's shares are as the DFT code divides it among the atoms, and another division would give other shares.", "zero_of_the_shifts": "The blank only adds HfO₂ to HfO₂, which should shift nothing, yet its vacuum step lies 0.26 ± 0.05 V from that of the stack with no layer, for an unknown cause. So the zero of these shifts is unsure by about that much, and those from the blank were mostly more negative than the measured ones.", "threshold_shift_of_all_cells_V": {"mean": -0.465, "standard_error": 0.078, "cells": 104, "mean_from_the_stack_with_no_layer": -0.166}, "left_out_of_the_mean_because": "the gap was under 0.2 eV", "r2SCAN": {"vacuum_step_hafnia_less_silica_eV": -0.476, "slab_gap_eV": 0.146, "highest_filled_state_shares": {"O": 0.4, "Si": 0.02, "Hf": 0.0, "Zr": 0.01, "Hg": 0.57}, "lowest_empty_state_shares": {"O": 0.87, "Si": 0.0, "Hf": 0.02, "Zr": 0.01, "Hg": 0.1}, "threshold_shift_V": -1.429, "largest_force_left_eV_per_angstrom": 0.733, "dopants": {"Hg": {"effective_coordination_number": 7.58, "oxygen_bond_angstrom": 2.749, "share_of_its_oxygens_on_Si": 0.72, "share_of_its_oxygens_on_Hf": 0.28}, "Zr": {"effective_coordination_number": 4.84, "oxygen_bond_angstrom": 2.056, "share_of_its_oxygens_on_Si": 0.26, "share_of_its_oxygens_on_Hf": 0.63}}, "Si_O_Si_bridges": 43, "oxygens_on_one_Si": 9, "O_O_bonds": 0}, "structure_from_the_learned_potentials": {"cell_angstrom": [10.5, 10.5, 29.0], "elements": "O O O O O Si O Si O O O O Si O Si O Si O Si O O O O Si O Si Si Si O Si O O O Si O Si Si O Si Si O O Si O O Si O Si O O O O O O O Si Si O O O O Si O O O O O O Si O O Si O Hf O O O O Hf Hf O O Hf O O Hf O O Hf O Hf O O O O O Hf O Hf O O O O O O O Hf O O O Hf Hf Hf O O Hf O Hf Hf O O O Hf Hf Hf O O O O O O Hf Hf Hf O O Hf O O O O O O Hf Zr O Hg Zr O O O O Zr O O O O O Zr Zr O Zr Hg O O O", "tags": "0001011101010110011000000001011011100000001011011100110001011111101111011222212112112211212122221211222212212112211212122211112221121112111112121111111111111111111111", "positions_angstrom": [[1.98, 3.914, 7.868], [7.871, 2.614, 7.985], [5.545, 5.747, 6.489], [5.26, 7.823, 10.292], [4.013, 0.08, 5.909], [2.288, 2.206, 11.293], [3.506, 5.936, 9.79], [0.559, 5.658, 11.56], [9.98, 6.447, 5.108], [8.674, 3.174, 10.765], [4.756, 4.007, 8.257], [6.982, 0.647, 12.141], [0.583, 4.335, 8.597], [6.907, 9.718, 9.846], [3.717, 7.419, 10.514], [0.914, 9.46, 8.847], [7.845, 2.907, 6.37], [0.746, 2.744, 11.154], [2.292, 10.144, 9.399], [8.814, 4.104, 5.849], [8.344, 1.584, 5.535], [6.611, 7.559, 8.166], [1.002, 4.284, 5.454], [5.262, 9.753, 6.525], [1.362, 9.98, 6.333], [8.335, 0.04, 6.057], [10.143, 5.045, 5.948], [7.837, 10.449, 10.958], [5.351, 8.254, 5.902], [8.509, 5.197, 13.533], [8.822, 9.378, 11.599], [2.798, 0.661, 8.161], [0.175, 7.151, 11.785], [5.91, 1.293, 13.25], [4.498, 4.977, 12.984], [9.176, 7.733, 5.746], [5.084, 4.227, 6.688], [10.095, 8.07, 7.043], [2.203, 3.553, 6.279], [0.196, 9.522, 7.398], [6.27, 3.27, 6.12], [4.989, 9.603, 8.112], [5.723, 4.222, 12.225], [9.394, 0.018, 7.312], [8.712, 0.9, 9.925], [4.191, 4.412, 9.745], [2.123, 1.965, 5.974], [3.179, 5.929, 13.02], [6.609, 1.881, 14.639], [5.55, 4.529, 10.636], [6.756, 10.362, 6.396], [8.835, 9.25, 5.128], [3.42, 7.26, 12.104], [4.635, 0.366, 13.511], [10.26, 2.956, 8.77], [2.582, 0.539, 6.562], [6.294, 7.138, 6.619], [2.978, 8.741, 9.907], [7.734, 7.048, 5.938], [3.034, 9.045, 14.991], [9.852, 4.668, 12.403], [9.855, 3.021, 11.901], [9.761, 2.2, 13.256], [1.906, 5.176, 12.332], [2.294, 0.69, 10.622], [10.331, 5.324, 7.55], [3.226, 3.255, 10.406], [0.65, 5.154, 10.001], [8.834, 2.386, 9.313], [7.15, 4.797, 12.732], [3.7, 4.014, 5.871], [5.933, 8.707, 9.13], [0.936, 9.597, 13.177], [1.876, 7.348, 22.365], [5.374, 0.665, 23.892], [0.126, 0.978, 22.066], [5.373, 3.472, 23.83], [8.793, 4.799, 19.868], [8.877, 2.098, 22.36], [8.975, 0.979, 18.416], [5.59, 7.294, 16.14], [1.874, 0.665, 23.887], [3.702, 3.554, 19.708], [1.93, 10.103, 20.03], [5.377, 8.725, 23.838], [5.377, 7.349, 22.369], [2.961, 6.027, 14.613], [0.185, 10.369, 18.177], [3.627, 10.014, 23.464], [1.904, 7.546, 20.266], [0.128, 10.016, 23.462], [5.5, 2.671, 12.464], [3.625, 0.98, 22.072], [8.876, 5.913, 23.89], [5.371, 5.912, 23.892], [7.13, 8.757, 21.887], [1.865, 1.012, 18.556], [0.126, 6.232, 22.07], [4.164, 8.768, 16.474], [5.333, 7.706, 20.36], [1.874, 5.912, 23.885], [3.625, 6.232, 22.07], [1.872, 3.472, 23.825], [7.125, 6.233, 22.077], [5.338, 4.78, 19.298], [3.619, 3.502, 21.875], [0.123, 4.761, 23.454], [5.497, 10.045, 19.534], [0.125, 8.752, 21.884], [7.467, 4.748, 17.651], [0.125, 3.753, 19.697], [3.622, 4.762, 23.456], [5.374, 2.098, 22.363], [8.818, 2.296, 20.108], [9.005, 1.914, 16.34], [7.127, 10.015, 23.468], [0.213, 2.335, 18.299], [1.874, 2.097, 22.356], [7.116, 8.833, 19.71], [1.879, 8.723, 23.834], [8.874, 3.474, 23.829], [0.121, 3.503, 21.871], [8.985, 6.367, 18.365], [7.314, 3.123, 16.018], [0.116, 9.015, 19.76], [3.37, 2.471, 18.045], [7.124, 3.506, 21.877], [7.126, 0.983, 22.078], [8.877, 8.724, 23.842], [0.255, 7.623, 18.296], [5.385, 2.441, 20.276], [7.124, 4.763, 23.461], [7.122, 3.607, 19.63], [1.862, 6.377, 18.607], [8.939, 7.574, 20.151], [8.88, 0.666, 23.889], [5.703, 5.804, 17.536], [1.929, 2.279, 20.235], [2.036, 4.807, 19.884], [8.665, 7.094, 16.563], [8.875, 10.136, 20.034], [3.634, 8.756, 21.882], [6.952, 7.216, 18.464], [8.877, 7.351, 22.37], [2.505, 0.095, 13.856], [1.446, 3.723, 15.537], [5.282, 1.042, 17.793], [3.275, 4.401, 15.738], [0.194, 5.148, 18.196], [1.449, 0.972, 15.357], [8.79, 6.727, 13.659], [7.135, 2.24, 18.03], [9.74, 8.561, 13.115], [7.879, 9.772, 17.825], [3.339, 10.201, 17.857], [5.416, 4.19, 16.101], [3.336, 5.305, 17.444], [2.546, 1.989, 12.846], [7.515, 8.636, 16.15], [0.081, 2.326, 15.143], [3.532, 7.659, 18.163], [3.76, 8.974, 19.759], [8.169, 6.127, 9.889], [8.599, 4.225, 14.832], [8.582, 9.268, 14.645], [5.741, 9.902, 16.285]]}, "structure_after_r2SCAN": {"cell_angstrom": [10.5, 10.5, 29.0], "elements": "O O O O O Si O Si O O O O Si O Si O Si O Si O O O O Si O Si Si Si O Si O O O Si O Si Si O Si Si O O Si O O Si O Si O O O O O O O Si Si O O O O Si O O O O O O Si O O Si O Hf O O O O Hf Hf O O Hf O O Hf O O Hf O Hf O O O O O Hf O Hf O O O O O O O Hf O O O Hf Hf Hf O O Hf O Hf Hf O O O Hf Hf Hf O O O O O O Hf Hf Hf O O Hf O O O O O O Hf Zr O Hg Zr O O O O Zr O O O O O Zr Zr O Zr Hg O O O", "tags": "0001011101010110011000000001011011100000001011011100110001011111101111011222212112112211212122221211222212212112211212122211112221121112111112121111111111111111111111", "positions_angstrom": [[1.98, 3.914, 7.868], [7.871, 2.614, 7.985], [5.545, 5.747, 6.489], [5.303, 7.928, 10.302], [4.013, 0.08, 5.909], [2.302, 2.272, 11.232], [3.5, 6.023, 9.635], [0.821, 5.637, 11.515], [9.98, 6.447, 5.108], [8.673, 3.196, 10.721], [4.756, 4.007, 8.257], [7.33, 0.464, 11.959], [0.583, 4.335, 8.597], [7.048, 9.74, 9.634], [3.784, 7.417, 10.494], [0.914, 9.46, 8.847], [7.845, 2.907, 6.37], [0.802, 2.855, 11.012], [2.303, 10.148, 9.408], [8.814, 4.104, 5.849], [8.344, 1.584, 5.535], [6.611, 7.559, 8.166], [1.002, 4.284, 5.454], [5.262, 9.753, 6.525], [1.362, 9.98, 6.333], [8.335, 0.04, 6.057], [10.143, 5.045, 5.948], [8.092, 10.343, 10.7], [5.351, 8.254, 5.902], [8.621, 5.434, 13.256], [9.112, 9.214, 11.156], [2.798, 0.661, 8.161], [0.647, 7.17, 11.721], [6.259, 1.283, 12.867], [4.564, 4.583, 13.038], [9.176, 7.733, 5.746], [5.084, 4.227, 6.688], [10.095, 8.07, 7.043], [2.203, 3.553, 6.279], [0.196, 9.522, 7.398], [6.27, 3.27, 6.12], [4.989, 9.603, 8.112], [5.886, 4.264, 12.086], [9.394, 0.018, 7.312], [8.918, 0.907, 9.8], [4.18, 4.499, 9.695], [2.123, 1.965, 5.974], [3.377, 5.783, 13.089], [6.907, 1.715, 14.284], [5.495, 4.77, 10.608], [6.756, 10.362, 6.396], [8.835, 9.25, 5.128], [3.705, 7.004, 12.063], [4.852, 0.528, 12.956], [10.26, 2.956, 8.77], [2.582, 0.539, 6.562], [6.294, 7.138, 6.619], [2.973, 8.762, 10.012], [7.734, 7.048, 5.938], [3.363, 8.745, 14.162], [9.94, 4.824, 12.18], [9.917, 3.127, 11.789], [9.946, 2.314, 13.128], [2.052, 5.078, 12.416], [2.374, 0.742, 10.61], [10.331, 5.324, 7.55], [3.291, 3.317, 10.414], [0.821, 5.192, 9.951], [8.845, 2.408, 9.278], [7.208, 5.083, 12.533], [3.7, 4.014, 5.871], [5.969, 8.733, 9.092], [1.195, 9.918, 12.747], [2.569, 7.022, 21.482], [6.066, 0.339, 23.01], [0.818, 0.652, 21.184], [6.065, 3.146, 22.948], [9.519, 4.494, 19.175], [9.569, 1.772, 21.477], [9.609, 0.728, 17.572], [6.126, 6.929, 15.413], [2.566, 0.339, 23.005], [4.334, 3.328, 18.837], [2.6, 9.812, 19.018], [6.07, 8.399, 22.956], [6.069, 7.023, 21.487], [3.415, 5.961, 14.693], [0.772, 10.078, 17.303], [4.319, 9.688, 22.582], [2.56, 7.277, 19.398], [0.82, 9.69, 22.58], [6.056, 2.691, 12.048], [4.318, 0.653, 21.19], [9.569, 5.586, 23.007], [6.064, 5.585, 23.01], [7.822, 8.431, 21.005], [2.508, 0.724, 17.484], [0.818, 5.905, 21.188], [4.612, 8.295, 15.544], [6.081, 7.349, 19.365], [2.567, 5.586, 23.003], [4.318, 5.906, 21.187], [2.565, 3.146, 22.943], [7.818, 5.907, 21.195], [6.06, 4.552, 18.725], [4.312, 3.176, 20.993], [0.816, 4.435, 22.572], [6.106, 9.802, 18.821], [0.818, 8.426, 21.002], [8.073, 4.472, 17.096], [0.829, 3.394, 18.862], [4.314, 4.436, 22.574], [6.067, 1.771, 21.481], [9.56, 1.994, 19.222], [9.571, 1.767, 15.671], [7.82, 9.689, 22.586], [0.902, 2.079, 17.309], [2.567, 1.771, 21.474], [7.777, 8.691, 18.915], [2.571, 8.397, 22.951], [9.567, 3.147, 22.946], [0.813, 3.177, 20.989], [9.678, 5.976, 17.77], [7.914, 2.954, 15.463], [0.785, 8.735, 18.892], [3.934, 2.357, 16.974], [7.816, 3.18, 20.995], [7.818, 0.657, 21.196], [9.57, 8.398, 22.959], [0.86, 7.305, 17.456], [5.986, 2.138, 19.376], [7.816, 4.436, 22.579], [7.741, 3.315, 18.894], [2.494, 6.072, 17.822], [9.582, 7.293, 19.327], [9.573, 0.34, 23.007], [6.271, 5.54, 16.916], [2.635, 1.974, 19.255], [2.632, 4.53, 19.133], [8.88, 6.834, 16.06], [9.53, 9.84, 19.175], [4.327, 8.429, 21.0], [7.611, 7.027, 17.632], [9.569, 7.025, 21.487], [2.949, 0.008, 13.448], [1.968, 3.664, 15.066], [5.944, 0.704, 16.906], [3.928, 3.884, 15.399], [0.835, 4.837, 17.403], [2.27, 0.787, 15.217], [8.868, 6.991, 13.404], [7.684, 1.924, 17.322], [10.179, 8.688, 12.714], [8.29, 9.625, 17.015], [4.114, 9.929, 16.938], [6.04, 3.999, 15.554], [4.166, 4.937, 17.076], [2.457, 2.077, 12.822], [7.893, 8.509, 15.344], [0.844, 2.138, 14.713], [4.086, 7.41, 17.319], [4.384, 8.74, 18.883], [8.538, 6.649, 9.938], [8.819, 4.432, 14.467], [9.241, 9.474, 14.291], [6.134, 9.501, 15.198]]}, "run_times": ["melt and quench of 2 cells with the learned potential PET-MAD, 64 runs (166 atoms): 2,075 to 6,027 s each on 4 vCPUs (AMD EPYC, Intel Xeon).", "r²SCAN relaxation, 120 runs (166 atoms): 161 to 1,134 s each on 16 vCPUs (AMD EPYC, Intel Xeon).", "HSE06 single point, 3 runs (166 atoms): 475 to 554 s each on 16 vCPUs (AMD EPYC)."]}